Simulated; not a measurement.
{"formula": "RbH2ICl8", "space_group": "P-1", "property": "relaxed structure and formation energy", "method": {"name": "r²SCAN+rVV10", "program": "dft", "known_error": "On layered crystals in our tests, it missed measured formation enthalpies by 0.08 eV per atom and volumes by 1.9% on average. Its competing phases and elements may have used any of our builds. Put on one zero, their energies agreed within 0.13 meV per atom in nine of ten, but about one magnetic run in fifty ended in another state."}, "notes": ["The values with spin–orbit coupling rest on a further run, with no atom moved. All the others leave it out.", "The hull is built from a list of measured and predicted phases of these elements, in the same method. Most of those were relaxed by a learned potential and then loosely by DFT, which in a few left the potential's cell as it was.", "A label such as Cl1 counts that element's sites, in the structure's order.", "The formation energy is relative to bcc Rb, H₂ molecules, solid I₂ and Cl₂ molecules.", "Our list of phases has no other structure of this formula, so none was compared.", "The gap of a halide in r²SCAN+rVV10 is typically 25 to 35% too narrow, by our tests.", "With spin–orbit coupling a gap in r²SCAN+rVV10 is usually too narrow, so it needn't be nearer the real one than the gap without."], "caution": "Some of these results are doubtful; see the notes after them.", "structure": {"cell": {"a": 6.273, "b": 6.209, "c": 9.021, "alpha": 78.26, "beta": 76.3, "gamma": 78.45}, "sites": [["Rb", "1a", 0, 0, 0], ["H", "2i", 0.2933, 0.5346, 0.7302], ["I", "1b", 0, 0, 0.5], ["Cl", "2i", 0.2582, 0.0859, 0.6429], ["Cl", "2i", 0.2209, 0.1724, 0.2505], ["Cl", "2i", 0.2435, 0.6349, 0.4744], ["Cl", "2i", 0.3004, 0.4815, 0.8764]], "relaxed_in": "r²SCAN+rVV10", "before_relaxation": {"source": "a calculated one from the Alexandria database", "space_group": "P-1", "cell": {"a": 6.941, "b": 6.955, "c": 9.259, "alpha": 80.06, "beta": 72.92, "gamma": 74.49}, "sites": [["Rb", "1a", 0, 0, 0], ["H", "2i", 0.2726, 0.5812, 0.7423], ["I", "1b", 0, 0, 0.5], ["Cl", "2i", 0.2083, 0.1191, 0.6307], ["Cl", "2i", 0.2302, 0.0969, 0.2475], ["Cl", "2i", 0.2358, 0.6569, 0.5063], ["Cl", "2i", 0.2899, 0.5326, 0.882]]}}, "values": {"formation_energy_eV_per_atom": -0.75, "energy_above_hull_meV_per_atom": 32, "cohesive_energy_eV_per_atom": 2.2, "band_gap_eV": 2.7, "gap_is_direct": false, "least_direct_gap_eV": 2.71, "density_g_per_cm3": 2.51, "volume_Å3_per_atom": 27.49, "magnetic_order": "none", "formation_energy_with_spin_orbit_eV_per_atom": -0.745, "band_gap_with_spin_orbit_eV": 2.38, "least_direct_gap_with_spin_orbit_eV": 2.38, "dimensions_of_bonding": 2, "is_polar": false, "nearest_neighbours_Å": {"H–Cl": 1.3, "I–Cl": 2.49, "Rb–Cl": 3.23}, "neighbours": {"Rb": "8 Cl at 3.23 to 3.69 Å", "H": "1 Cl at 1.30 Å, facing 1 Cl at 2.34 Å (Cl–H···Cl 175°)", "I": "6 Cl (4 at 2.49 and 2 at 2.50 Å) [ICl₆ octahedron]", "Cl1 and Cl2": "1 I at 2.49 to 2.50 Å and 1 Rb at 3.23 to 3.35 Å", "Cl3": "1 H at 2.34 Å (bonded to another atom) and 1 I at 2.49 Å", "Cl4": "1 H at 1.30 Å and 2 Rb at 3.63 and 3.69 Å (Rb–Cl–Rb 116°)"}, "lowest_mixture_of_other_formulas": [{"formula": "RbICl6", "space_group": "C2/c", "share_of_atoms": 0.667, "formation_energy_eV_per_atom": -0.857, "structure_is_by_analogy": true}, {"formula": "HCl", "space_group": "Cmc2_1", "share_of_atoms": 0.333, "formation_energy_eV_per_atom": -0.632, "structure_is_from": "the Materials Project"}], "energy_above_that_mixture_meV_per_atom": 32}, "notes_on_the_results": {"notes": ["DFT reaches this structure both by itself and after a learned potential has taken the relaxation's first steps. No distortion of lower symmetry was looked for, except any that an order of spins or orbitals brings, so the crystal may be unstable against one.", "The crystal's relaxation moved far from the starting structure.", "The strongest bonds, judged by their lengths, form layers, and the shortest contact between those is H–Cl at 3.16 Å. Between atoms other than H it is Cl–Cl at 3.41 Å.", "No moments survive from a start with parallel spins.", "The band gap is indirect, from the zone-boundary point k = (0, 0.5, 0) to the zone-boundary point k = (0.5, 0, 0.5). The least direct gap lies at the zone-boundary point k = (0.5, 0, 0). Here k is in the reciprocal axes of the conventional cell."]}, "run_times": {"relaxation_and_ground_state": ["The learned potential PET-MAD, first guess at the structure, which DFT may not use (12 atoms): 24 s on 4 vCPUs (AMD EPYC).", "r²SCAN+rVV10 single point, 2 runs (12 atoms, 32 k-points, spin-polarised): 10 to 11 s each on 16 vCPUs (Intel Xeon).", "r²SCAN+rVV10 single point (12 atoms, 24 k-points): 10 s on 4 vCPUs (Intel Xeon).", "r²SCAN+rVV10 relaxation, 4 runs (12 atoms): from 8 s (24 k-points, 5 steps) to 20 s (120 k-points, 2 steps) on 16 vCPUs (Intel Xeon), summing to 49 s.", "r²SCAN+rVV10 single point with band energies, 2 runs (12 atoms, 32 k-points): 6 s (bands at 37 k-points) and 11 s (bands at 132 k-points) on 16 vCPUs (Intel Xeon).", "r²SCAN+rVV10+SOC single point with band energies, 2 runs (12 atoms, 24 k-points): 10 s (bands at 12 k-points) and 14 s (with a search for the band edges over many further k-points) on 16 vCPUs.", "Together these used 32 vCPU-minutes."]}}